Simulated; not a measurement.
{"material": "amorphous Fe₆₄B₂₅Ge₁₁", "nominal_atomic_percent": {"B": 25.0, "Fe": 64.0, "Ge": 11.0}, "how_its_cells_were_made": "The learned potential PET-OMat-S 1.0 cooled 4 melts of about 100 atoms (starting temperature 2500 to 2700 K) at 68 to 76 K/ps, with its pressure corrected to DFT's, to 45% of their starting temperature, and then to 300 K in a few ps. VASP, in r²SCAN at one k-point, with collinear spin from a ferromagnetic start, then relaxed each glass's atoms and volume at 0 K. So fast a quench leaves more disorder than a real glass has, and the composition may really crystallise or unmix.", "cell": "Number 1 of 4. One cell's values scatter about the glass's.", "atoms_in_the_cell": {"B": 24, "Fe": 62, "Ge": 11}, "structure": {"method": "A learned potential's quench, relaxed in r²SCAN by VASP.", "cubic_cell_side_angstrom": 10.105, "positions_angstrom": {"B": [[0.36, 1.6, 0.85], [7.13, 4.37, 6.57], [6.81, 9.23, 3.63], [7.95, 2.41, 2.48], [8.64, 9.31, 3.42], [3.21, 6.07, 3.15], [4.84, 6.81, 2.91], [3.39, 2.94, 2.41], [5.94, 1.99, 4.92], [0.24, 7.07, 6.35], [1.81, 8.06, 1.14], [3.51, 6.27, 6.75], [7.15, 6.65, 7.75], [8.18, 4.36, 5.17], [3.13, 9.08, 1.53], [5.18, 9.29, 8.07], [9.3, 6.45, 2.89], [7.03, 5.7, 9.35], [5.45, 0.74, 1.63], [3.55, 7.71, 5.65], [8.22, 0.39, 6.28], [4.02, 0.25, 0.59], [6.18, 5.99, 3.63], [8.56, 7.35, 6.72]], "Fe": [[3.34, 8.31, 3.58], [9.89, 0.27, 4.78], [2.63, 4.61, 1.31], [5.51, 2.9, 6.77], [6.07, 0.39, 6.39], [1.66, 0.3, 8.01], [8.98, 5.33, 6.93], [2.33, 2.24, 0.43], [1.58, 0.04, 0.57], [0.04, 2.09, 9.07], [1.99, 6.35, 5.14], [4.41, 5.88, 4.89], [7.58, 7.49, 2.94], [9.67, 7.8, 4.42], [7.69, 8.78, 5.39], [1.56, 8.72, 5.35], [4.76, 4.61, 2.65], [3.45, 8.69, 9.45], [7.16, 6.28, 5.47], [3.6, 6.88, 1.21], [9.41, 2.97, 4.08], [3.5, 0.88, 2.42], [5.94, 2.38, 2.82], [8.92, 7.03, 8.84], [1.24, 9.43, 2.87], [7.69, 3.82, 8.52], [3.96, 2.61, 4.46], [8.01, 1.23, 8.15], [5.56, 7.34, 9.31], [1.28, 5.59, 7.45], [9.71, 8.18, 1.58], [5.99, 10.05, 9.79], [8.66, 5.88, 0.92], [7.64, 1.02, 4.2], [4.64, 2.46, 0.8], [1.39, 2.16, 2.73], [3.39, 6.14, 8.78], [6.25, 6.26, 1.37], [5.52, 8.0, 4.57], [3.37, 4.23, 6.38], [7.65, 1.76, 0.43], [5.18, 0.27, 3.94], [2.23, 7.79, 7.38], [9.46, 0.9, 2.37], [9.15, 10.06, 9.9], [9.84, 5.46, 4.66], [1.3, 6.79, 2.78], [7.31, 0.03, 1.97], [9.73, 9.09, 6.99], [7.8, 2.48, 6.04], [7.83, 4.74, 3.06], [3.99, 0.85, 8.69], [6.89, 3.98, 0.86], [1.27, 6.3, 0.11], [7.37, 8.9, 7.91], [5.46, 5.27, 7.47], [3.76, 9.56, 6.54], [9.31, 3.23, 1.07], [2.35, 4.28, 3.79], [6.07, 4.1, 4.77], [5.28, 7.61, 6.91], [5.25, 8.7, 1.82]], "Ge": [[2.3, 3.89, 8.88], [4.79, 4.88, 0.04], [2.47, 0.64, 4.56], [5.91, 2.32, 8.96], [9.87, 4.64, 9.13], [0.03, 1.64, 6.72], [1.04, 3.82, 5.81], [0.37, 4.61, 2.45], [7.49, 8.25, 0.46], [3.16, 1.9, 6.76], [0.76, 8.44, 9.19]]}}, "density": {"method": "The volume that VASP's r²SCAN gave after the learned potential's quench.", "known_error": "Against 31 measured amorphous metals it was 3% high on average, and its root-mean-square error in a change was 9%.", "g_per_cm3": 7.28}}